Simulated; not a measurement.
{"formula": "Ni4In3Ga2", "space_group": "C2/m", "property": "Bader charges", "method": {"name": "r²SCAN, with Bader's analysis of the density", "program": "our DFT code", "known_error": "In our tests on over 100 crystals, our DFT code's and VASP's mean charges of an element differed by 0.01 e in the median, and by about 0.3 e at most, in perchlorates, where our DFT code's match a calculation with all the electrons."}, "notes": ["Sites are numbered by element in the order of the structure's list, and are given only where an element's atoms differ by 0.05 e or more.", "A Bader charge is not an oxidation state: in a salt it's usually smaller, and in an alloy it also counts how the atoms share the space.", "Our own script averages the atoms' charges, and gives any maximum of the density on a bond between two like atoms of a non-metal or metalloid to those atoms.", "Electrons between the atoms, as in an electride, count as an atom's unless the density has a maximum there."], "structure": {"cell": {"a": 9.102, "b": 3.785, "c": 8.288, "beta": 97.64}, "sites": [["Ni", "4i", 0.0954, 0, 0.6205], ["Ni", "4i", 0.2847, 0, 0.9097], ["In", "2a", 0, 0, 0], ["In", "4i", 0.378, 0, 0.6141], ["Ga", "4i", 0.3319, 0, 0.2096]], "relaxed_in": "r²SCAN", "starting_structure": "a calculated one from the Alexandria database"}, "values": {"mean_charges_e": {"Ni": -0.44, "In": 0.46, "Ga": 0.2}, "charges_of_unlike_sites_e": {"Ni1": -0.47, "Ni2": -0.41, "In1": 0.5, "In2": 0.43}, "mean_basin_volumes_Å3": {"Ni": 14.1, "In": 18.9, "Ga": 14.4}}, "ground_state": {"method": "r²SCAN", "program": "our DFT code", "energy_above_hull_meV_per_atom": 107, "magnetic_order": "none"}, "run_times": {"this_property": ["Our DFT code, r²SCAN single point with Bader charges (9 atoms, 648 k-points): 18 s on 16 vCPUs (AMD EPYC)."]}}